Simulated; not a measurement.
{"series": "Responses to fields and strains: Fluorite oxides with 3 Zn on cation sites and 3 anion vacancies, in a cell of 32 formula units, stress-free", "what_changes": "the host", "about": "These values are gathered from the members' own records, and the series may have further members that aren't given here. A pair of members is compared in the methods that have both. The methods disagree on it if two put it in opposite orders, each by more than any stated margin, and it's otherwise too close to tell if one is within that margin. Signs are counted likewise. A percentage is null where the mean size is within the margin. Agreement between methods doesn't show that they're right.", "quantities": [{"quantity": "the polar phase's mean static permittivity", "methods_and_checks": ["DFT, for one domain at 0 K, from structures that the learned potential PET-MAD proposed. Each functional has its own relaxations. Against measurements, the static permittivity of stress-free cells in r²SCAN+rVV10 had errors of −31 to +145% (8 values) in HfO2 and its alloys and −11 to +27% (6 values) in ZrO2 and its alloys."], "members": [{"member": "Hf0.5Zr0.5O2", "note": "Its own record lists a doubt. The polar phase's ions don't respond linearly to fields of ±1 MV/cm in r²SCAN+rVV10, so its linear values may hold only for much smaller ones. The polar phase's ions don't respond linearly to strains of ±0.5% in r²SCAN+rVV10, so its linear values may hold only for much smaller ones.", "r²SCAN+rVV10": 24.8, "r²SCAN": 25.1, "PBEsol": 25.9, "LDA": 25.6, "HSE06": 24.5}, {"member": "HfO2", "r²SCAN+rVV10": 21.9, "r²SCAN": 22.3, "PBEsol": 23.3, "LDA": 22.5, "HSE06": 21.9}, {"member": "ZrO2", "r²SCAN+rVV10": 24.3, "r²SCAN": 25.0, "PBEsol": 25.8, "LDA": 24.5, "HSE06": 24.2}], "agreement": {"margin": 0.2, "all methods": {"on_each_member's_sign": {"agree": 3, "disagree": 0}, "on_each_pair's_order": {"agree": 2, "disagree": 0, "too_close_to_tell": 1}}, "r²SCAN against r²SCAN+rVV10": {"on_each_member's_sign": {"agree": 3, "disagree": 0}, "on_each_pair's_order": {"agree": 2, "disagree": 0, "too_close_to_tell": 1}, "mean_difference": 0.467, "mean_absolute_difference_as_percent_of_the_mean_size": 2.0, "mean_absolute_difference_in_changes_between_members_as_percent_of_their_mean_size": 13.8}, "PBEsol against r²SCAN+rVV10": {"on_each_member's_sign": {"agree": 3, "disagree": 0}, "on_each_pair's_order": {"agree": 2, "disagree": 0, "too_close_to_tell": 1}, "mean_difference": 1.33, "mean_absolute_difference_as_percent_of_the_mean_size": 5.6, "mean_absolute_difference_in_changes_between_members_as_percent_of_their_mean_size": 13.8}, "LDA against r²SCAN+rVV10": {"on_each_member's_sign": {"agree": 3, "disagree": 0}, "on_each_pair's_order": {"agree": 3, "disagree": 0}, "mean_difference": 0.533, "mean_absolute_difference_as_percent_of_the_mean_size": 2.3, "mean_absolute_difference_in_changes_between_members_as_percent_of_their_mean_size": 20.7}, "HSE06 against r²SCAN+rVV10": {"on_each_member's_sign": {"agree": 3, "disagree": 0}, "on_each_pair's_order": {"agree": 3, "disagree": 0}, "mean_difference": -0.133, "mean_absolute_difference_as_percent_of_the_mean_size": 0.6, "mean_absolute_difference_in_changes_between_members_as_percent_of_their_mean_size": 10.3}}}, {"quantity": "the polar phase's e33, in C/m²", "methods_and_checks": ["DFT, for one domain at 0 K, from structures that the learned potential PET-MAD proposed. Each functional has its own relaxations. Signs are for an axis along the polarisation, as counted from the fluorite structure. This quantity wasn't checked against measurements in HfO2 or ZrO2."], "members": [{"member": "Hf0.5Zr0.5O2", "note": "Its own record lists a doubt. The polar phase's ions don't respond linearly to fields of ±1 MV/cm in r²SCAN+rVV10, so its linear values may hold only for much smaller ones. The polar phase's ions don't respond linearly to strains of ±0.5% in r²SCAN+rVV10, so its linear values may hold only for much smaller ones.", "r²SCAN": -0.76, "PBEsol": -0.91, "LDA": -1.13, "HSE06": -0.72}, {"member": "HfO2", "r²SCAN": -0.87, "PBEsol": -0.93, "LDA": -1.08, "HSE06": -0.79}, {"member": "ZrO2", "r²SCAN": -0.84, "PBEsol": -0.93, "LDA": -1.1, "HSE06": -0.8}]}, {"quantity": "the polar phase's d33 with its plane clamped, in pm/V", "methods_and_checks": ["DFT, for one domain at 0 K, from structures that the learned potential PET-MAD proposed. Each functional has its own relaxations. Signs are for an axis along the polarisation, as counted from the fluorite structure. This quantity wasn't checked against measurements in HfO2 or ZrO2."], "members": [{"member": "Hf0.5Zr0.5O2", "note": "Its own record lists a doubt. The polar phase's ions don't respond linearly to fields of ±1 MV/cm in r²SCAN+rVV10, so its linear values may hold only for much smaller ones. The polar phase's ions don't respond linearly to strains of ±0.5% in r²SCAN+rVV10, so its linear values may hold only for much smaller ones.", "r²SCAN": -2.11, "PBEsol": -2.63, "LDA": -3.08, "HSE06": -1.94}, {"member": "HfO2", "r²SCAN": -2.21, "PBEsol": -2.44, "LDA": -2.63, "HSE06": -1.98}, {"member": "ZrO2", "r²SCAN": -2.42, "PBEsol": -2.76, "LDA": -3.1, "HSE06": -2.26}]}, {"quantity": "the tetragonal phase's mean static permittivity", "methods_and_checks": ["DFT, for one domain at 0 K, from structures that the learned potential PET-MAD proposed. Each functional has its own relaxations. Against measurements, the static permittivity of stress-free cells in r²SCAN+rVV10 had errors of −31 to +145% (8 values) in HfO2 and its alloys and −11 to +27% (6 values) in ZrO2 and its alloys."], "members": [{"member": "Hf0.5Zr0.5O2", "note": "In every method the tetragonal cell has distorted with the cell's own period, and only 39% of the Hf and Zr that could have eight bonds keep them. That can halve its permittivity.", "r²SCAN+rVV10": 25.3, "r²SCAN": 26.6, "PBEsol": 27.1, "LDA": 25.5, "HSE06": 25.7}, {"member": "HfO2", "note": "In every method the tetragonal cell has distorted with the cell's own period, and only 39 to 44% of the Hf and Zr that could have eight bonds keep them. That can halve its permittivity.", "r²SCAN+rVV10": 23.8, "r²SCAN": 24.6, "PBEsol": 25.3, "LDA": 24.3, "HSE06": 23.6}, {"member": "ZrO2", "note": "In every method the tetragonal cell has distorted with the cell's own period, and only 44 to 50% of the Hf and Zr that could have eight bonds keep them. That can halve its permittivity.", "r²SCAN+rVV10": 27.9, "r²SCAN": 28.7, "PBEsol": 29.7, "LDA": 27.8, "HSE06": 27.6}], "agreement": {"margin": 0.3, "all methods": {"on_each_member's_sign": {"agree": 3, "disagree": 0}, "on_each_pair's_order": {"agree": 3, "disagree": 0}}, "r²SCAN against r²SCAN+rVV10": {"on_each_member's_sign": {"agree": 3, "disagree": 0}, "on_each_pair's_order": {"agree": 3, "disagree": 0}, "mean_difference": 0.967, "mean_absolute_difference_as_percent_of_the_mean_size": 3.8, "mean_absolute_difference_in_changes_between_members_as_percent_of_their_mean_size": 12.2}, "PBEsol against r²SCAN+rVV10": {"on_each_member's_sign": {"agree": 3, "disagree": 0}, "on_each_pair's_order": {"agree": 3, "disagree": 0}, "mean_difference": 1.7, "mean_absolute_difference_as_percent_of_the_mean_size": 6.6, "mean_absolute_difference_in_changes_between_members_as_percent_of_their_mean_size": 7.3}, "LDA against r²SCAN+rVV10": {"on_each_member's_sign": {"agree": 3, "disagree": 0}, "on_each_pair's_order": {"agree": 3, "disagree": 0}, "mean_difference": 0.2, "mean_absolute_difference_as_percent_of_the_mean_size": 1.0, "mean_absolute_difference_in_changes_between_members_as_percent_of_their_mean_size": 14.6}, "HSE06 against r²SCAN+rVV10": {"on_each_member's_sign": {"agree": 3, "disagree": 0}, "on_each_pair's_order": {"agree": 3, "disagree": 0}, "mean_difference": -0.0333, "mean_absolute_difference_as_percent_of_the_mean_size": 1.2, "mean_absolute_difference_in_changes_between_members_as_percent_of_their_mean_size": 17.1}}}, {"quantity": "the monoclinic phase's mean static permittivity", "methods_and_checks": ["DFT, for one domain at 0 K, from structures that the learned potential PET-MAD proposed. Each functional has its own relaxations. Against measurements, the static permittivity of stress-free cells in r²SCAN+rVV10 had errors of −31 to +145% (8 values) in HfO2 and its alloys and −11 to +27% (6 values) in ZrO2 and its alloys."], "members": [{"member": "Hf0.5Zr0.5O2", "r²SCAN+rVV10": 18.3, "r²SCAN": 18.7, "PBEsol": 19.2, "LDA": 18.2, "HSE06": 18.1}, {"member": "HfO2", "r²SCAN+rVV10": 16.9, "r²SCAN": 17.3, "PBEsol": 17.9, "LDA": 17.0, "HSE06": 16.8}, {"member": "ZrO2", "r²SCAN+rVV10": 19.4, "r²SCAN": 19.8, "PBEsol": 20.3, "LDA": 19.1, "HSE06": 19.2}], "agreement": {"margin": 0.2, "all methods": {"on_each_member's_sign": {"agree": 3, "disagree": 0}, "on_each_pair's_order": {"agree": 3, "disagree": 0}}, "r²SCAN against r²SCAN+rVV10": {"on_each_member's_sign": {"agree": 3, "disagree": 0}, "on_each_pair's_order": {"agree": 3, "disagree": 0}, "mean_difference": 0.4, "mean_absolute_difference_as_percent_of_the_mean_size": 2.2, "mean_absolute_difference_in_changes_between_members_as_percent_of_their_mean_size": 0.0}, "PBEsol against r²SCAN+rVV10": {"on_each_member's_sign": {"agree": 3, "disagree": 0}, "on_each_pair's_order": {"agree": 3, "disagree": 0}, "mean_difference": 0.933, "mean_absolute_difference_as_percent_of_the_mean_size": 5.1, "mean_absolute_difference_in_changes_between_members_as_percent_of_their_mean_size": 4.0}, "LDA against r²SCAN+rVV10": {"on_each_member's_sign": {"agree": 3, "disagree": 0}, "on_each_pair's_order": {"agree": 3, "disagree": 0}, "mean_difference": -0.1, "mean_absolute_difference_as_percent_of_the_mean_size": 0.9, "mean_absolute_difference_in_changes_between_members_as_percent_of_their_mean_size": 16.0}, "HSE06 against r²SCAN+rVV10": {"on_each_member's_sign": {"agree": 3, "disagree": 0}, "on_each_pair's_order": {"agree": 3, "disagree": 0}, "mean_difference": -0.167, "mean_absolute_difference_as_percent_of_the_mean_size": 0.9, "mean_absolute_difference_in_changes_between_members_as_percent_of_their_mean_size": 4.0}}}]}